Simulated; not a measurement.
{"formula": "CoNiAl2", "space_group": "P4/mmm", "property": "plasma frequency and Fermi velocity", "method": {"name": "r²SCAN", "program": "The DFT code and BoltzTraP2 26.3.1", "known_error": "In our tests on 28 metals, its plasma frequencies missed the measured ones by 13% in the median and were mostly too high, most of all in the magnets Fe and FeSn, at 1.7 and 2.6 times the measured."}, "notes": ["BoltzTraP2 interpolated the bands from 385 irreducible k-points. The sums over the Fermi surface are at 300 K, without spin–orbit coupling. The plasma frequency is Drude's, unscreened. All electrons are taken to have one mean free path λ, which isn't calculated. Correlations that make electrons heavier are left out.", "These are the figures of the magnetic order that is given, and can change much with that order.", "The remaining notes are on the crystal's structure and ground state.", "r²SCAN can give a metal moments that are too large, or that the real one lacks, and can choose the wrong order."], "values": {"plasma_frequency_eV": 6.19, "rms_fermi_velocity_1e5_m_per_s": 8.28, "resistivity_times_mean_free_path_1e-16_ohm_m2": 10.8, "lowest_plasma_frequency_eV": 6.06, "highest_plasma_frequency_eV": 6.42, "resistivity_times_mean_free_path_along_best_axis_1e-16_ohm_m2": 9.99, "resistivity_times_mean_free_path_along_worst_axis_1e-16_ohm_m2": 11.3, "spin_polarisation_of_current_percent": 53}, "structure": {"cell": {"a": 4.012, "c": 2.896}, "sites": [["Co", "1a", 0, 0, 0], ["Ni", "1c", 0.5, 0.5, 0], ["Al", "2e", 0, 0.5, 0.5]], "relaxed_in": "r²SCAN", "starting_structure": "a calculated one from the Alexandria database"}, "ground_state": {"method": "r²SCAN", "program": "dft", "energy_above_hull_meV_per_atom": 0, "magnetic_order": "ferromagnetic"}, "notes_on_the_results": {"notes": ["The plasma frequency is 6.06 eV in the ab plane and 6.42 along c, with a root mean square of 6.19.", "The resistivity times λ is 11.3 × 10⁻¹⁶ Ω m² in the ab plane and 9.99 along c, with a harmonic mean of 10.8.", "The mean plasma frequency is 5.40 eV for the majority spin and 3.01 eV for the minority spin, which add in squares. In these sums the two spins have 0.16 and 0.08 states per eV and atom, with root-mean-square velocities of 8.89 and 6.94 × 10⁵ m/s. With one relaxation time, the current's spin polarisation is 53%, in favour of the majority spin."]}, "run_times": {"this_property": ["r²SCAN single point with band energies (4 atoms, 4,320 k-points, bands at 150 k-points, spin-polarised): 23 s on 4 vCPUs (AMD EPYC).", "r²SCAN single point with band energies, 2 runs (4 atoms, 4,320 k-points, spin-polarised): 10 s (bands at 385 k-points) and 11 s (bands at 320 k-points) on 16 vCPUs (AMD EPYC).", "BoltzTraP2, band interpolation and Boltzmann transport, 2 runs (4 atoms, 6 bands): 17 s (150 irreducible k-points) and 17 s (385 irreducible k-points) on 4 vCPUs (AMD EPYC).", "Together these used 9.4 vCPU-minutes."]}}